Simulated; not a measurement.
{"formula": "La2Cr3Si4", "space_group": "P2_1/c", "property": "electric field gradients and quadrupole couplings", "method": {"name": "r²SCAN", "program": "dft", "known_error": "In our tests on 74 crystals, none a known magnet or with a U, 83 quadrupole couplings lay typically 10% from the measured ones, but small ones can be far off, and in four salts with nearly degenerate d orbitals Fe's Mössbauer splittings were mostly 1.6 to 3 times too large."}, "notes": ["The gradients are for atoms at rest. Vzz is the tensor's principal value of largest size. A coupling is the size of eQVzz/h, for the isotope's tabulated quadrupole moment Q (Stone, IAEA, INDC(NDS)-0833, 2021). A site's number counts its element's sites in the structure's order.", "The gradients are those of the magnetic state, whose order, uneven filling of the orbitals or slight distortion can give a site a gradient or an asymmetry that the structure's symmetry forbids. Where it makes a site's atoms differ, the largest is given. An NQR line leaves out the hyperfine field of that order, which would split it.", "The remaining notes are on the crystal's structure and ground state.", "r²SCAN puts the magnetic metals Cr, Fe and Co too low in energy beside many of their compounds, so one that has been made can seem unstable, most of all where that element is among its competing phases.", "r²SCAN can give a metal moments that are too large, or that the real one lacks, and can choose the wrong order.", "r²SCAN's large moments on Cr made several metals' volumes over 5% too large in our tests."], "caution": "Some of these results are doubtful; see the notes after them.", "values": {"sites": {"La": {"Vzz_1e21_V_per_m2": 8.43, "asymmetry": 0.48, "Vzz_axis": "at 84° to its shortest bond (to Si)", "isotope": "139La", "quadrupole_coupling_size_MHz": 42.0, "highest_NQR_line_MHz": 8.78}, "Cr1": {"Vzz_1e21_V_per_m2": -3.78, "asymmetry": 0.85, "isotope": "53Cr", "quadrupole_coupling_size_MHz": 13.7, "highest_NQR_line_MHz": 7.65}, "Cr2": {"Vzz_1e21_V_per_m2": -2.94, "asymmetry": 0.8, "isotope": "53Cr", "quadrupole_coupling_size_MHz": 10.7, "highest_NQR_line_MHz": 5.87}, "Si1": {"Vzz_1e21_V_per_m2": -2.22, "asymmetry": 0.25}, "Si2": {"Vzz_1e21_V_per_m2": 5.18, "asymmetry": 0.92}}}, "structure": {"cell": {"a": 7.992, "b": 6.467, "c": 8.07, "beta": 118.86}, "sites": [["La", "4e", 0.329, 0.1895, 0.4795], ["Cr", "2a", 0, 0, 0], ["Cr", "4e", 0.1723, 0.6709, 0.2636], ["Si", "4e", -0.004, 0.644, 0.9036], ["Si", "4e", 0.3358, 0.658, 0.6088]], "relaxed_in": "r²SCAN", "starting_structure": "a guess, made by putting other elements into a known structure and scaling its cell"}, "ground_state": {"method": "r²SCAN", "program": "dft", "energy_above_hull_meV_per_atom": 209, "magnetic_order": "antiferromagnetic", "kind_of_order_is_decided_in_this_method": false}, "notes_on_the_results": {"notes": ["At Cr1, Cr2, Si1 and Si2, a coarser mesh of k-points may change the gradient by up to a quarter, or by 0.04 × 10²¹ V/m² where it is small.", "Where the asymmetry is near 1, Vzz's sign and axis say little.", "The remaining notes are on the crystal's structure and ground state.", "The crystal's relaxation moved far from the starting structure.", "The magnetic order is undecided, since the lowest states are too close to rank with confidence."]}, "run_times": {"this_property": ["r²SCAN single point with electric field gradients, 2 runs (36 atoms, spin-polarised): 71 s (80 k-points) and 2.0 min (144 k-points) on 16 vCPUs (AMD EPYC)."]}}